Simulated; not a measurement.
{"material": "amorphous SiO₂/largely crystalline HfO₂ with an oxide layer of 50% Be and 50% V, at 10.9×10¹⁴ cations/cm²", "family": "thinner and thicker dipole layers between amorphous silica and largely crystalline hafnia", "design": {"dopant": "V", "codopant": "Be", "share": 50, "cations": 12}, "added_cations_1e14_per_cm2": {"Be": 5.44, "V": 5.44}, "method": "Learned potentials made this structure. NEP89 quenched the two films, and PET-MAD relaxed them, and then, with every mass set to 25 u, melted the middle of the stack at 5000 K, held it at 3200 K for 4.5 ps, cooled it to 1400 K in 9 ps and then to 100 K, and relaxed it. r²SCAN at 500 eV (PAW, Γ point, dipole correction) then relaxed it for up to 12 steps, towards 0.12 eV/Å. Atoms tagged 0 stayed where the potentials put them, and those tagged 2 moved as one body. The undoped stacks' and crystalline oxides' values were calculated beforehand in the DFT code, with the same PAW files. A threshold shift is the vacuum step of a blank, which is the same stack with a layer of HfO₂, less this stack's. The blank's layer has as many cations as this one. What HSE06 adds to the blank is taken from a blank with eight. No cell was tested for whether bonds still join the silica to the hafnia.", "check_against_measurements": "At this dose the method failed its check. With La, Al and Y, mean shifts from the blank were 0.37 V off, where predicting no shift gives 0.29, though the three came out in the measured order. From the stack with no layer, which wasn't the check's zero, they were 0.20 V off. The measured values were interpolated or scaled from other doses, and the other elements and quantities are unchecked at this one. No measured shift was compared for Be. No measured shift was compared for V.", "limits": "There is no silicon channel, gate metal or fixed charge, and the layer was put at the interface by hand. The potentials have no explicit long-range electrostatics. PET-MAD's energies favour large dipoles more than r²SCAN's do, so it probably exaggerates differences between layers. The slab's free faces can set its gap. The melt's height is fixed by an assumed volume for each oxide, which the added thickness mostly repeats.", "note": "This is one small glass. Its step scatters from glass to glass by 0.6 to 1.2 V, depending on the layer, so only the mean of many is a prediction. A state's shares are as the DFT code divides it among the atoms, and another division would give other shares.", "zero_of_the_shifts": "The blank only adds HfO₂ to HfO₂, which should shift nothing, yet its vacuum step lies 0.41 ± 0.05 V from that of the stack with no layer, for an unknown cause. So the zero of these shifts is unsure by about that much, and those from the blank were mostly more negative than the measured ones. This layer's mean shift is negative from the blank and positive from the stack with no layer, so the calculation doesn't show which way it moves a threshold.", "threshold_shift_of_all_cells_V": {"mean": -0.042, "standard_error": 0.078, "cells": 124, "mean_from_the_stack_with_no_layer": 0.357}, "r2SCAN": {"vacuum_step_hafnia_less_silica_eV": -1.798, "slab_gap_eV": 1.049, "highest_filled_state_shares": {"Si": 0.01, "O": 0.89, "Hf": 0.0, "V": 0.02, "Be": 0.08}, "lowest_empty_state_shares": {"Si": 0.0, "O": 0.28, "Hf": 0.02, "V": 0.7, "Be": 0.01}, "threshold_shift_V": 0.078, "largest_force_left_eV_per_angstrom": 0.078, "dopants": {"Be": {"effective_coordination_number": 2.92, "oxygen_bond_angstrom": 1.551, "share_of_its_oxygens_on_Si": 0.59, "share_of_its_oxygens_on_Hf": 0.41}, "V": {"effective_coordination_number": 3.61, "oxygen_bond_angstrom": 1.703, "share_of_its_oxygens_on_Si": 0.17, "share_of_its_oxygens_on_Hf": 0.65}}, "Si_O_Si_bridges": 36, "oxygens_on_one_Si": 24, "O_O_bonds": 0}, "structure_from_the_learned_potentials": {"cell_angstrom": [10.5, 10.5, 30.0], "elements": "Si O O Si Si O O O O Si O O O Si O Si O Si O O O O Si O Si Si Si Si O O Si O O O Si Si Si Si O O O O Si O O O Si O O O O O O O O Si O O O O O O O O O Si O Si O Si O Si O O O Hf O O Hf O Hf Hf Hf O O Hf Hf O Hf O O O Hf O Hf O O O O O Hf Hf O O Hf O Hf O O O O O O Hf Hf O O Hf O O O O O Hf O Hf O O O Hf O Hf O O O Hf Hf O O Hf O O O O V O O O O O O O O O Be O O O O O V O O O O O V Be O O Be Be Be V V Be V", "tags": "011110101110101011011100011100110011010010000101001111111101111000100001212211212121211222211211112122212211112111122122121122222212211212112121111111111111111111111111111111111", "positions_angstrom": [[6.169, 8.598, 8.449], [9.523, 9.318, 12.154], [9.634, 3.217, 9.566], [10.179, 9.916, 10.8], [4.324, 0.266, 14.049], [3.147, 6.063, 6.69], [1.172, 2.982, 14.027], [7.966, 6.501, 5.947], [5.53, 7.929, 9.775], [6.235, 6.568, 15.272], [5.929, 6.797, 12.223], [3.481, 0.656, 8.11], [9.064, 4.421, 11.933], [1.668, 5.991, 7.38], [1.182, 10.372, 11.317], [1.436, 3.488, 6.081], [2.845, 8.812, 15.527], [7.967, 9.136, 15.931], [7.749, 8.847, 8.641], [4.624, 1.004, 15.494], [5.28, 0.998, 10.141], [1.924, 7.686, 11.273], [9.06, 3.06, 6.427], [9.16, 4.525, 7.071], [2.323, 1.757, 8.298], [10.13, 4.14, 10.811], [2.582, 3.558, 10.791], [1.737, 6.355, 10.433], [2.502, 4.258, 5.068], [5.231, 5.897, 5.29], [8.794, 7.86, 9.361], [7.672, 1.757, 13.829], [0.892, 1.212, 8.819], [1.892, 6.64, 8.86], [6.436, 7.842, 11.15], [9.574, 8.407, 13.464], [6.396, 6.218, 6.434], [9.408, 5.332, 18.302], [6.425, 4.864, 7.371], [9.197, 1.808, 7.46], [6.942, 7.997, 15.464], [5.918, 7.503, 7.29], [6.14, 3.351, 6.794], [2.119, 2.193, 6.745], [5.834, 2.175, 7.864], [2.852, 2.913, 9.327], [3.899, 4.96, 5.718], [2.796, 5.142, 10.844], [10.445, 3.09, 5.486], [4.702, 3.563, 6.045], [9.458, 2.517, 15.664], [8.753, 9.5, 14.514], [0.292, 5.589, 10.505], [4.838, 9.268, 14.124], [3.247, 2.646, 11.96], [5.137, 10.48, 11.41], [5.12, 1.01, 12.774], [9.358, 0.657, 10.1], [7.493, 2.953, 5.912], [0.994, 3.189, 11.242], [6.383, 9.439, 11.606], [10.144, 8.686, 9.745], [3.879, 3.888, 16.784], [9.209, 6.753, 8.278], [0.376, 6.528, 6.46], [5.028, 0.92, 8.528], [7.96, 7.383, 10.672], [9.854, 1.72, 8.943], [5.696, 10.062, 8.028], [9.309, 6.097, 6.83], [1.32, 4.409, 7.441], [0.159, 3.611, 15.072], [7.326, 10.088, 23.114], [7.538, 0.201, 16.252], [2.073, 2.353, 24.88], [5.577, 3.724, 23.404], [9.473, 3.66, 21.236], [4.608, 3.263, 14.266], [3.828, 6.308, 24.507], [3.552, 9.104, 20.269], [2.076, 3.723, 23.407], [1.952, 3.672, 17.935], [9.076, 8.974, 23.407], [5.479, 1.034, 20.924], [5.579, 5.162, 24.931], [7.22, 0.152, 20.988], [7.21, 4.91, 20.513], [7.325, 7.562, 22.923], [0.328, 6.309, 24.507], [0.323, 7.561, 22.923], [9.076, 7.604, 24.88], [5.839, 8.983, 21.28], [9.157, 8.731, 19.11], [5.578, 10.413, 24.93], [7.872, 4.284, 15.67], [0.613, 10.248, 16.377], [1.942, 0.997, 21.004], [8.8, 6.072, 21.354], [2.073, 7.603, 24.882], [0.989, 4.219, 16.299], [2.075, 8.973, 23.408], [7.328, 6.309, 24.506], [3.821, 7.561, 22.924], [1.36, 7.652, 17.222], [0.326, 1.06, 24.505], [0.326, 10.087, 23.117], [0.163, 1.961, 20.836], [1.366, 7.052, 20.411], [9.497, 6.807, 18.97], [6.488, 2.874, 16.244], [0.322, 2.311, 22.921], [9.154, 5.316, 16.733], [4.544, 7.586, 18.471], [4.633, 5.686, 17.609], [2.069, 8.278, 19.117], [9.076, 10.412, 24.93], [3.82, 2.311, 22.921], [3.842, 4.404, 20.471], [0.328, 4.838, 23.118], [2.077, 10.412, 24.931], [1.886, 4.174, 21.253], [5.574, 2.354, 24.876], [0.292, 4.679, 18.948], [0.217, 5.515, 20.968], [2.079, 5.161, 24.932], [3.827, 1.06, 24.505], [9.074, 2.354, 24.876], [3.827, 4.838, 23.117], [5.574, 7.604, 24.879], [9.077, 3.725, 23.405], [7.425, 1.976, 18.829], [7.327, 1.061, 24.503], [3.826, 10.087, 23.117], [9.114, 0.837, 20.859], [8.906, 8.641, 17.099], [5.576, 8.975, 23.406], [3.696, 0.813, 20.097], [7.322, 2.313, 22.92], [0.683, 1.978, 18.707], [1.535, 1.551, 12.718], [9.078, 5.163, 24.93], [8.593, 8.772, 21.124], [7.327, 4.84, 23.115], [2.921, 5.295, 18.697], [1.251, 8.673, 15.864], [5.163, 0.798, 18.219], [6.488, 5.646, 16.623], [0.477, 8.281, 14.35], [2.74, 0.506, 13.792], [2.682, 10.406, 18.343], [8.156, 4.505, 18.879], [9.052, 6.944, 13.294], [4.635, 6.821, 15.406], [5.617, 3.913, 21.339], [4.78, 2.892, 12.592], [2.214, 1.87, 16.73], [10.128, 1.039, 13.503], [6.859, 5.454, 14.236], [4.159, 6.488, 20.797], [5.624, 4.0, 12.11], [8.858, 1.074, 14.598], [6.698, 6.877, 20.32], [5.483, 4.861, 19.111], [0.453, 9.472, 19.127], [9.527, 4.578, 14.382], [3.729, 9.752, 11.363], [6.786, 0.805, 17.942], [4.158, 8.221, 14.928], [7.376, 9.915, 19.006], [3.352, 2.747, 19.382], [7.841, 7.373, 21.396], [6.06, 5.319, 12.56], [9.177, 5.432, 13.075], [4.974, 7.786, 20.214], [4.812, 2.719, 15.772], [2.368, 9.148, 11.288], [1.41, 0.756, 17.626]]}, "structure_after_r2SCAN": {"cell_angstrom": [10.5, 10.5, 30.0], "elements": "Si O O Si Si O O O O Si O O O Si O Si O Si O O O O Si O Si Si Si Si O O Si O O O Si Si Si Si O O O O Si O O O Si O O O O O O O O Si O O O O O O O O O Si O Si O Si O Si O O O Hf O O Hf O Hf Hf Hf O O Hf Hf O Hf O O O Hf O Hf O O O O O Hf Hf O O Hf O Hf O O O O O O Hf Hf O O Hf O O O O O Hf O Hf O O O Hf O Hf O O O Hf Hf O O Hf O O O O V O O O O O O O O O Be O O O O O V O O O O O V Be O O Be Be Be V V Be V", "tags": "011110101110101011011100011100110011010010000101001111111101111000100001212211212121211222211211112122212211112111122122121122222212211212112121111111111111111111111111111111111", "positions_angstrom": [[6.169, 8.598, 8.449], [9.468, 9.268, 12.236], [9.607, 3.211, 9.565], [10.111, 9.887, 10.859], [4.195, 0.134, 14.033], [3.147, 6.063, 6.69], [1.037, 2.918, 14.038], [7.966, 6.501, 5.947], [5.508, 7.919, 9.755], [6.012, 6.412, 15.317], [5.864, 6.7, 12.166], [3.481, 0.656, 8.11], [9.084, 4.356, 11.985], [1.668, 5.991, 7.38], [1.118, 10.329, 11.354], [1.436, 3.488, 6.081], [2.685, 8.686, 15.662], [7.787, 8.926, 16.026], [7.749, 8.847, 8.641], [4.506, 0.857, 15.493], [5.265, 0.959, 10.152], [1.863, 7.653, 11.292], [9.06, 3.06, 6.427], [9.16, 4.525, 7.071], [2.323, 1.757, 8.298], [10.11, 4.118, 10.815], [2.551, 3.532, 10.79], [1.707, 6.332, 10.429], [2.502, 4.258, 5.068], [5.231, 5.897, 5.29], [8.765, 7.837, 9.368], [7.576, 1.44, 13.742], [0.892, 1.212, 8.819], [1.892, 6.64, 8.86], [6.384, 7.78, 11.139], [9.471, 8.315, 13.526], [6.396, 6.218, 6.434], [9.199, 4.955, 18.488], [6.425, 4.864, 7.371], [9.197, 1.808, 7.46], [6.781, 7.808, 15.493], [5.918, 7.503, 7.29], [6.14, 3.351, 6.794], [2.119, 2.193, 6.745], [5.834, 2.175, 7.864], [2.845, 2.915, 9.322], [3.899, 4.96, 5.718], [2.754, 5.116, 10.864], [10.445, 3.09, 5.486], [4.702, 3.563, 6.045], [9.284, 2.396, 15.589], [8.642, 9.352, 14.64], [0.257, 5.568, 10.49], [4.628, 9.116, 14.115], [3.193, 2.581, 11.941], [5.079, 10.421, 11.401], [5.023, 0.896, 12.795], [9.355, 0.652, 10.122], [7.493, 2.953, 5.912], [0.963, 3.165, 11.236], [6.315, 9.367, 11.637], [10.094, 8.661, 9.808], [3.736, 3.593, 16.875], [9.209, 6.753, 8.278], [0.376, 6.528, 6.46], [5.028, 0.92, 8.528], [7.912, 7.34, 10.659], [9.854, 1.72, 8.943], [5.696, 10.062, 8.028], [9.309, 6.097, 6.83], [1.32, 4.409, 7.441], [0.025, 3.494, 15.116], [7.088, 9.587, 23.308], [7.194, -0.105, 16.416], [1.834, 1.852, 25.073], [5.338, 3.223, 23.598], [9.221, 3.208, 21.435], [4.324, 3.136, 14.247], [3.59, 5.806, 24.701], [3.328, 8.678, 20.308], [1.838, 3.222, 23.6], [1.76, 3.379, 18.062], [8.837, 8.473, 23.601], [5.238, 0.594, 21.041], [5.341, 4.661, 25.124], [6.969, -0.285, 21.235], [7.04, 4.43, 20.741], [7.087, 7.061, 23.116], [0.09, 5.808, 24.701], [0.085, 7.06, 23.116], [8.838, 7.103, 25.074], [5.585, 8.543, 21.484], [8.845, 8.349, 19.266], [5.34, 9.911, 25.124], [7.729, 4.165, 15.631], [0.343, 10.012, 16.485], [1.701, 0.576, 21.105], [8.606, 5.641, 21.551], [1.835, 7.101, 25.076], [0.838, 3.958, 16.421], [1.837, 8.472, 23.602], [7.09, 5.808, 24.7], [3.583, 7.06, 23.117], [1.162, 7.415, 17.326], [0.088, 0.559, 24.698], [0.088, 9.586, 23.31], [-0.076, 1.523, 20.984], [1.118, 6.653, 20.592], [9.226, 6.454, 19.101], [6.339, 2.779, 16.047], [0.084, 1.81, 23.114], [8.95, 4.951, 16.92], [4.672, 7.173, 18.624], [4.58, 5.274, 17.818], [1.716, 7.934, 19.291], [8.838, 9.911, 25.124], [3.582, 1.81, 23.115], [3.631, 3.99, 20.63], [0.09, 4.337, 23.311], [1.839, 9.91, 25.125], [1.672, 3.749, 21.439], [5.335, 1.853, 25.07], [0.107, 4.346, 19.13], [0.025, 5.105, 21.202], [1.841, 4.66, 25.126], [3.588, 0.559, 24.699], [8.835, 1.853, 25.07], [3.588, 4.336, 23.311], [5.336, 7.102, 25.072], [8.838, 3.224, 23.598], [7.014, 1.614, 18.746], [7.089, 0.559, 24.697], [3.587, 9.586, 23.311], [8.842, 0.433, 20.973], [8.675, 8.406, 17.236], [5.338, 8.474, 23.6], [3.468, 0.387, 20.178], [7.084, 1.812, 23.114], [0.41, 1.665, 18.838], [1.466, 1.523, 12.709], [8.839, 4.661, 25.124], [8.335, 8.336, 21.325], [7.089, 4.338, 23.308], [2.786, 4.947, 18.835], [1.096, 8.473, 15.98], [4.787, 0.259, 18.346], [6.297, 5.46, 16.65], [0.354, 8.118, 14.44], [2.622, 0.437, 13.786], [2.318, 10.028, 18.476], [7.992, 4.103, 19.101], [8.923, 6.87, 13.301], [4.433, 6.679, 15.368], [5.373, 3.489, 21.535], [4.682, 2.825, 12.615], [2.035, 1.583, 16.888], [10.083, 0.913, 13.521], [6.698, 5.363, 14.251], [3.909, 6.087, 20.905], [5.583, 3.898, 12.181], [8.79, 0.898, 14.566], [6.479, 6.396, 20.574], [5.344, 4.367, 19.282], [0.126, 9.085, 19.386], [9.464, 4.574, 14.472], [3.662, 9.718, 11.31], [6.431, 0.281, 18.103], [3.964, 8.085, 14.954], [7.072, 9.511, 19.25], [3.124, 2.371, 19.516], [7.622, 6.914, 21.59], [5.983, 5.243, 12.581], [9.138, 5.365, 13.123], [4.797, 7.357, 20.362], [4.655, 2.572, 15.725], [2.301, 9.115, 11.291], [1.153, 0.492, 17.738]]}, "run_times": ["melt and quench of 2 cells with the learned potential PET-MAD, 64 runs (177 atoms): 2,160 to 5,797 s each on 4 vCPUs (AMD EPYC, Intel Xeon).", "r²SCAN relaxation, 128 runs (177 atoms): 133 to 955 s each on 16 vCPUs (AMD EPYC, Intel Xeon).", "HSE06 single point, 4 runs (177 atoms): 702 to 1,275 s each on 16 vCPUs (AMD EPYC, Intel Xeon)."]}